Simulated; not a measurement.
{"formula": "V3MoRu2", "space_group": "P4/mmm", "property": "optical response and colour of a metal", "method": {"name": "r²SCAN", "program": "dft", "known_error": "In our tests on 21 metals, its reflectance near 633 nm missed the measured one by 4 percentage points in the median, but by 19 to 28 in copper, TiN and AuAl₂, and in an earlier test by 38 in VN."}, "notes": ["The spectrum is that of independent particles, without local fields or spin–orbit coupling. The free electrons' damping isn't calculated, but taken as 0.1 eV. The transitions between bands are smeared by 0.1 eV, and their lifetimes, which would smooth peaks and dips, are left out.", "A reflectance is a flat surface's at normal incidence, and the colour is that of its mirror reflection in daylight. They and ε are means over polarisations. The film is free-standing and has that mean ε, and the sunlight is AM1.5G. The sphere is far smaller than the wavelength, and a value for a range is a mean over photon energy. The dip is the lowest clear local minimum from 390 to 750 nm, and its place is only rough.", "These are the figures of the magnetic order that is given, and can change much with that order. The plasma energy and colour can be far off if the moments are false.", "The lowest plasmon is taken as the first energy at which ε₁ rises through zero with an ε₂ under 2, or under 5 if that zero is sharp. The strongest peak of energy loss can lie far higher. Over 8 eV ε₁ often grazes zero, so the plasmon can be many eV wide, and another zero could have counted. Its energy hasn't been tested against measurement.", "The remaining notes are on the crystal's structure and ground state.", "r²SCAN can give a metal moments that are too large, or that the real one lacks, and can choose the wrong order."], "caution": "The crystal's structure or ground state is in some doubt; see the notes after the results.", "values": {"unscreened_plasma_energy_of_free_electrons_eV": 4.27, "least_unscreened_plasma_energy_over_polarisations_eV": 3.73, "polarisation_of_plasmon_and_onset": "across c", "lowest_plasmon_eV": 11.1, "interband_onset_eV": null, "reflectance_percent": {"450 nm": 63, "550 nm": 61, "633 nm": 60, "650 nm": 60}, "permittivity_at_633_nm": {"ε1": 5.7, "ε2": 35}, "dip_in_reflectance": {"wavelength_nm": 630, "reflectance_percent": 60}, "interband_ε2": {"0.5 eV": 86, "0.75 eV": 75, "1 eV": 62, "1.25 eV": 58, "1.5 eV": 40, "2 eV": 35, "3 eV": 34, "5 eV": 13}, "colour_CIELAB": {"L*": 82, "a*": 0, "b*": -1, "C*": 1}, "sunlight_absorbed_by_an_opaque_piece_percent": 35, "daylight_through_a_10_nm_film_percent": 11, "width_of_hyperbolic_range_eV": 0.0, "absorption_of_a_small_sphere_in_water_um2_per_um3": {"400 to 700 nm": 7.3, "700 to 1350 nm": 3.1}, "mean_interband_ε2_from_800_to_2500_nm": 63}, "structure": {"cell": {"a": 3.008, "c": 9.067}, "sites": [["V", "1a", 0, 0, 0], ["V", "2g", 0, 0, 0.3351], ["Mo", "1d", 0.5, 0.5, 0.5], ["Ru", "2h", 0.5, 0.5, 0.1653]], "relaxed_in": "r²SCAN", "starting_structure": "a calculated one from the Alexandria database"}, "ground_state": {"method": "r²SCAN", "program": "dft", "energy_above_hull_meV_per_atom": 23, "magnetic_order": "ferromagnetic"}, "notes_on_the_results": {"notes": ["The free electrons' plasma energy is 4.27 eV (4.5 across c and 3.7 along c). The plasmon is given for light polarised across c, where the crystal conducts best. That polarisation's ε₁ first rises through zero at 0.71 eV, but with an ε₂ of 79 that is too damped to count as a plasmon. The lowest zero that is sharp, or has little loss, is the plasmon at 11.10 eV.", "For light polarised across c, the ε₂ of the transitions between bands is already over 1 at 0.3 eV, the lowest energy that is looked at, so no onset is given. A clear window, in which it stays under 1 just above the plasmon, is looked for only where the plasmon lies under 5 eV.", "At 633 nm, depending on the polarisation, it reflects 59% across c and 62% along c, a contrast of 3 points.", "The absorption of a small sphere of it in water has no strong, clear peak between 0.5 and 5 eV, but rises to 30 μm² per μm³ by 5 eV. The sphere's plasmon needs ε₁ near −3.5 and a small ε₂.", "From 1.09 eV to 1.31 eV, ε₁ is negative for one polarisation and positive for another, and that is the widest of several such stretches. But to count as hyperbolic it has to be larger in size than ε₂ in both, and no such range is 0.05 eV wide. Within that stretch it comes nearest at 1.24 eV, where ε is −5.3 + 59i across c and 5.9 + 60i along c.", "The remaining notes are on the crystal's structure and ground state.", "Another structure of this formula, one from Alexandria in space group Cmmm, lies 17 meV per atom below the crystal."]}, "run_times": {"this_property": ["r²SCAN single point with independent-particle optics (6 atoms, 1,024 k-points, 102 bands, k·p interpolation between the k-points, spin-polarised): 2.4 min on 4 vCPUs (Intel Xeon)."]}}